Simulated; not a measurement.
{"material": "Fm-3m ThSe(100) on P6₃/mmc Ru(10-10)", "family": "joints between two conductors", "design": {"substrate": "Ru", "film": "ThSe", "fit": 1}, "method": "One abrupt interface between two stoichiometric slabs in vacuum, at 0 K, with the film strained to the substrate. Indices are on the axes of each space group's standard setting. Each crystal was relaxed beforehand in r²SCAN+rVV10 in VASP. The learned potential PET-MAD ranked its faces and endings, and with D3 chose the arrangement, and but for magnetic metals and some other magnets set the film's thinning and inner displacements and each slab's far face, which DFT holds as they are. r²SCAN+rVV10 in our DFT code (PAW, 480 eV, dipole correction) relaxed up to 6 Å on each side of the interface, and the same atoms of each slab alone, for up to three pairs of endings. The values are those of the pair with the highest work of separation less the cost of its two cuts, which is the potential's less what the bare slabs gain in DFT.", "check_against_measurements": {"summary": "The works were compared with published values for 30 pairs. The 6 pairs of solid elements, whose values rest on estimated surface energies, were 0.27 J/m² off (root mean square), but the 24 of a metal on a carbide, nitride or boride, mostly measured as liquid drops and then raised by 28% (the median by which the solid metals' calculated surface energies exceed their liquids' measured surface tensions), were 1.3 J/m² too high on average, and their differences hardly beat predicting none (1.15 against 1.26 J/m²). The work functions of 41 faces, nearly all of elements, were 0.31 eV off, and 0.11 eV too low on average. Works between other compounds, and the distance, are unchecked. About a fifth of the library was added after this comparison: most of its magnets, ordered alloys and semimetals, every crystal of over 24 atoms, and those with Pr, Nd or a noble gas.", "properties": {"work of separation": {"bar": "missed, with an error in a change of 1.18 J/m², against a bar of 0.45 and 1.44 for predicting no change", "least_change_taken_as_resolved": "1.45 J/m²"}, "contact potential": {"bar": "missed, with an error in a change of 0.41 eV, against a bar of 0.30 and 0.82 for predicting no change", "least_change_taken_as_resolved": "0.45 eV"}}}, "warnings": ["Nothing tests how far the two crystals would react in time, or whether this interface could be grown. Other faces, endings or oxygen contents can give very different values."], "caution": "Some of these results are doubtful; see the notes after them.", "substrate": {"formula": "Ru", "space_group": "P6_3/mmc", "lattice_lengths_A": [2.699, 2.699, 4.267], "face": "(10-10)", "cells_in_the_ending": 1, "outer_planes_before_relaxing": "Ru, Ru at 0.8 Å, Ru at 2.3 Å", "bare_work_function_eV": 4.83}, "film": {"formula": "ThSe", "space_group": "Fm-3m", "lattice_lengths_A": [5.926, 5.926, 5.926], "face": "(100)", "cells_in_the_ending": 1, "outer_planes_before_relaxing": "ThSe, ThSe at 3.0 Å", "on_the_relaxed_bare_face": "each element's outermost atom lies at a depth of 0.0 Å for Se and 0.6 Å for Th", "note": "The lattice lengths are the unstrained crystal's, and the bare levels the strained film's.", "bare_work_function_eV": 2.72}, "fit": "2 cells of ThSe(100) on 3 of Ru(10-10), with [011] along [0001], in 34.6 Å² and 46 atoms; the film is strained by +1.8% and −3.4% in the plane and +0.6% along its normal", "values": {"work_of_separation_J_per_m2": 3.52, "shortest_distance_across_A": 2.57, "contact_potential_eV": -2.11}, "standard_errors": {}, "definitions": {"work_of_separation_J_per_m2": "The energy to part the interface into two relaxed slabs, with the film still strained.", "shortest_distance_across_A": "The shortest distance between an atom of the substrate and one of the film.", "contact_potential_eV": "The film's work function less the substrate's, on the bare faces that join."}, "search": ["the learned potential PET-MAD, with D3's dispersion, relaxed 32 placings, and has a work of separation of 3.59 J/m² for this one", "Ru ends, before relaxing and in one cell of its face, in Ru, Ru at 0.8 Å, Ru at 2.3 Å", "ThSe ends, before relaxing and in one cell of its face, in ThSe, ThSe at 3.0 Å"], "other_endings": [], "bonding": "shortest distance across 2.57 Å (Se–Ru, the film's atom first); contacts within 1.17 times their covalent radii and 0.7 Å of both atoms' shortest: Se–Ru 5.8 per nm² at 2.57 Å, Th–Ru 26.0 per nm² at 2.69–3.09 Å", "structure": {"cell_A": [[0.0, 4.267, 0.0], [-8.097, 0.0, 0.0], [0.0, 0.0, 35.84]], "symbols": "Ru Ru Ru Ru Ru Ru Ru Ru Ru Ru Ru Ru Ru Ru Ru Ru Ru Ru Ru Ru Ru Ru Ru Ru Ru Ru Ru Ru Ru Ru Th Se Th Se Th Se Th Se Th Se Th Se Th Se Th Se", "substrate_atoms": 30, "positions_from_the_learned_potential_A": [[-2.7, 3.2, 6.99], [-4.05, 1.06, 7.65], [-4.05, 3.2, 9.18], [-5.4, 1.06, 9.95], [-2.7, 3.2, 11.53], [-4.05, 1.06, 12.3], [-4.05, 3.2, 13.88], [-5.43, 1.07, 14.61], [-2.67, 3.2, 16.16], [-4.05, 1.07, 16.78], [-8.1, 3.2, 6.99], [-1.35, 1.06, 7.65], [-1.35, 3.2, 9.18], [-2.7, 1.06, 9.95], [-0.0, 3.2, 11.53], [-1.34, 1.07, 12.28], [-1.34, 3.2, 13.83], [-2.67, 1.07, 14.61], [-8.09, 3.2, 16.16], [-1.38, 1.06, 17.05], [-5.4, 3.2, 6.99], [-6.75, 1.06, 7.65], [-6.75, 3.2, 9.18], [-0.0, 1.06, 9.95], [-5.4, 3.2, 11.53], [-6.75, 1.07, 12.28], [-6.76, 3.2, 13.83], [-8.1, 1.07, 14.7], [-5.42, 3.2, 16.15], [-6.7, 1.07, 17.05], [-2.01, 0.96, 28.22], [-4.04, 3.1, 28.85], [-4.04, 3.17, 25.73], [-2.01, 1.04, 25.35], [-2.01, 1.06, 22.51], [-4.05, 3.19, 22.44], [-4.07, 3.21, 18.78], [-2.05, 1.07, 19.58], [-6.06, 0.96, 28.22], [-8.08, 3.1, 28.85], [-8.08, 3.17, 25.73], [-6.06, 1.04, 25.35], [-6.07, 1.06, 22.51], [-8.09, 3.19, 22.44], [-0.02, 3.21, 18.89], [-6.08, 1.07, 19.59]], "relaxed_positions_A": [[-2.7, 3.2, 6.99], [-4.05, 1.06, 7.65], [-4.05, 3.2, 9.18], [-5.4, 1.06, 9.95], [-2.7, 3.2, 11.53], [-4.05, 1.07, 12.3], [-4.05, 3.2, 13.86], [-5.43, 1.07, 14.63], [-2.66, 3.2, 16.15], [-4.05, 1.07, 16.81], [-8.1, 3.2, 6.99], [-1.35, 1.06, 7.65], [-1.35, 3.2, 9.18], [-2.7, 1.06, 9.95], [-0.0, 3.2, 11.53], [-1.35, 1.07, 12.29], [-1.35, 3.2, 13.84], [-2.67, 1.07, 14.63], [-8.1, 3.2, 16.13], [-1.4, 1.07, 17.08], [-5.4, 3.2, 6.99], [-6.75, 1.06, 7.65], [-6.75, 3.2, 9.18], [-0.0, 1.06, 9.95], [-5.4, 3.2, 11.53], [-6.75, 1.07, 12.29], [-6.75, 3.2, 13.84], [-8.1, 1.07, 14.68], [-5.44, 3.2, 16.15], [-6.7, 1.07, 17.08], [-2.03, 0.95, 28.13], [-4.05, 3.08, 28.76], [-4.05, 3.16, 25.65], [-2.03, 1.02, 25.27], [-2.01, 1.06, 22.43], [-4.05, 3.2, 22.36], [-4.06, 3.2, 18.75], [-2.04, 1.07, 19.57], [-6.08, 0.95, 28.13], [-8.1, 3.08, 28.76], [-8.1, 3.16, 25.65], [-6.08, 1.02, 25.27], [-6.09, 1.06, 22.43], [-8.1, 3.2, 22.4], [-0.01, 3.2, 18.82], [-6.08, 1.07, 19.57]], "largest_force_eV_per_A": 0.05}, "notes_on_the_results": {"warnings": ["In the joined cell, through much of the slab of ThSe, some distances between neighbours have changed by about 0.3 Å beyond any strain, so it may no longer have the structure that is named."]}, "run_times": ["structure search with the learned potential PET-MAD and D3 (46 atoms): 101 s on 16 vCPUs (Intel Xeon).", "r²SCAN+rVV10 relaxation of a slab in our DFT code, 3 runs (16 to 46 atoms): 25 to 81 s each on 16 vCPUs (AMD EPYC).", "r²SCAN+rVV10 single point of a slab in our DFT code, 3 runs (16 to 46 atoms): 15 to 65 s each on 16 vCPUs (AMD EPYC)."]}